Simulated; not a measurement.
{"formula": "La3Sn5", "space_group": "Cmcm", "property": "electric field gradients and quadrupole couplings", "method": {"name": "r²SCAN", "program": "dft", "known_error": "In our tests on 74 crystals, 83 quadrupole couplings of various elements lay typically 10% from the measured ones, and within 25% four times in five, though small ones can be far off."}, "notes": ["The gradients are for atoms at rest. Vzz is the tensor's principal value of largest size. A coupling is the size of eQVzz/h, for the isotope's tabulated quadrupole moment Q (Stone, IAEA, INDC(NDS)-0833, 2021). A site's number counts its element's sites in the structure's order.", "Spin–orbit coupling is left out, which can move the gradients at and beside Sn. In our tests it moved some heavy elements' by next to nothing, and Bi's in Bi₂Se₃ by over half.", "The remaining notes are on the crystal's structure and ground state.", "A real form can lie above another if it is made at high pressure or temperature. DFT can also misrank two forms, as r²SCAN puts rutile above anatase, and hcp Co above bcc."], "caution": "Some of these results are doubtful; see the notes after them.", "structure": {"cell": {"a": 10.471, "b": 8.401, "c": 10.693}, "sites": [["La", "4c", 0, 0.1403, 0.25], ["La", "8e", 0.2983, 0, 0], ["Sn", "4c", 0, 0.5314, 0.25], ["Sn", "8f", 0, 0.1803, 0.5496], ["Sn", "8g", 0.2073, 0.7851, 0.25]], "relaxed_in": "r²SCAN", "starting_structure": "a calculated one from the Materials Project"}, "values": {"sites": {"La1": {"Vzz_1e21_V_per_m2": -2.24, "asymmetry": 0.66, "Vzz_axis": "along c (towards a neighbouring Sn)", "isotope": "139La", "quadrupole_coupling_size_MHz": 11.1, "highest_NQR_line_MHz": 2.28}, "La2": {"Vzz_1e21_V_per_m2": 1.67, "asymmetry": 0.27, "Vzz_axis": "towards a neighbouring Sn", "isotope": "139La", "quadrupole_coupling_size_MHz": 8.33, "highest_NQR_line_MHz": 1.77}, "Sn1": {"Vzz_1e21_V_per_m2": -13.5, "asymmetry": 0.46}, "Sn2": {"Vzz_1e21_V_per_m2": 16.3, "asymmetry": 0.84}, "Sn3": {"Vzz_1e21_V_per_m2": 8.56, "asymmetry": 0.82}}}, "ground_state": {"method": "r²SCAN", "program": "dft", "energy_above_hull_meV_per_atom": 7, "magnetic_order": "none"}, "notes_on_the_results": {"notes": ["At Sn1, Sn2 and Sn3, a coarser mesh of k-points may change the gradient by up to a quarter, or by 0.04 × 10²¹ V/m² where it is small.", "Where the asymmetry is near 1, Vzz's sign and axis say little.", "The remaining notes are on the crystal's structure and ground state.", "The crystal lies 7 meV per atom above another structure of this formula, one built by analogy with a form of La₃Ge₅, in space group Fdd2."]}, "run_times": {"this_property": ["r²SCAN single point with electric field gradients, 2 runs (16 atoms): 14 s (192 k-points) and 24 s (384 k-points) on 16 vCPUs (AMD EPYC)."]}}